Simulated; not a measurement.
{"formula": "Ti6MoAl3", "space_group": "P2_1/m", "property": "orbital make-up of the electronic states", "method": {"name": "r²SCAN, with Löwdin's projections of the states", "program": "our DFT code", "known_error": "In our tests on 61 crystals, our DFT code and VASP agreed within 0.05 eV on a centre and 1 point on a share nine times in ten, but another choice of orbitals often changes a share by 10 to 60% of itself, and typically moves a centre by 0.1 eV, or by 0.3 for an early metal's d and 0.7 for a metal's p."}, "notes": ["Our DFT code projects the states on free atoms' orbitals, made orthogonal by Löwdin's method, and our own script averages over energy, so counts and shares are approximate.", "A shell's centre is the mean energy of the middle 80% of its filled states, over all its element's atoms, and its marks are the means around their 10% and 90% points. Its count includes its share of the bonds, so a formally empty shell has one too.", "Energies are from the Fermi level, and states are counted down to −17 eV. A shell may have gaps between its marks, so its centre is a mean and needn't be a level. Weight in a distant band can pull a mark far out, and the centre too.", "Densities of states are of both spins, and are converged to about 5%, except beside narrow peaks and in dips. Those at the Fermi level are averaged over about 0.1 eV, so beside a steep edge they take in its tail.", "The rest of the states lies in shells that aren't named, such as most elements' outer s, or in no orbital, as between the atoms. Most metals' empty p shells aren't projected on, so their neighbours' counts and shares take in part of that weight.", "The remaining notes are on the crystal's structure and ground state.", "r²SCAN can give a metal moments that are too large, or that the real one lacks, and can choose the wrong order."], "caution": "The crystal's structure or ground state is in some doubt; see the notes after the results.", "structure": {"cell": {"a": 7.682, "b": 4.597, "c": 9.806, "beta": 109}, "sites": [["Ti", "2e", 0.0424, 0.25, 0.4128], ["Ti", "2e", 0.2632, 0.25, 0.0108], ["Ti", "2e", 0.3487, 0.25, 0.3163], ["Ti", "2e", 0.4277, 0.25, 0.6162], ["Ti", "2e", 0.6418, 0.25, 0.2008], ["Ti", "2e", 0.8401, 0.25, 0.8171], ["Mo", "2e", 0.5482, 0.25, 0.8993], ["Al", "2e", 0.1396, 0.25, 0.718], ["Al", "2e", 0.7338, 0.25, 0.5198], ["Al", "2e", 0.9498, 0.25, 0.1128]], "relaxed_in": "r²SCAN", "starting_structure": "a calculated one from the Alexandria database"}, "values": {"filled_shells": {"Ti 3d": {"electrons_per_atom": 2.9, "centre_eV": -1.42, "lower_mark_eV": -3.4, "upper_mark_eV": -0.3}, "Mo 4d": {"electrons_per_atom": 5.5, "centre_eV": -1.79, "lower_mark_eV": -3.1, "upper_mark_eV": -0.8}, "Al 3p": {"electrons_per_atom": 2.5, "centre_eV": -2.59, "lower_mark_eV": -5.5, "upper_mark_eV": -0.8}}, "states_at_the_fermi_level_per_eV_per_atom": 0.64, "mean_states_per_eV_per_atom_in_ranges_from_the_fermi_level": {"−1.5 to 0 eV": 1.05, "−0.3 to 0 eV": 0.69, "0 to 0.3 eV": 0.77, "0 to 1.5 eV": 0.96}, "shares_at_the_fermi_level_percent": {"Ti 3d": 80, "Al 3p": 8, "Mo 4d": 4, "the rest": 7}, "states_at_the_fermi_level_per_eV_per_atom_of_its_element": {"Ti 3d": 0.86, "Mo 4d": 0.28, "Al 3p": 0.17}}, "ground_state": {"method": "r²SCAN", "program": "our DFT code", "energy_above_hull_meV_per_atom": 45, "magnetic_order": "antiferromagnetic"}, "notes_on_the_results": {"notes": ["Within 1.5 eV of the Fermi level the density of states, per eV and atom and averaged over about 0.1 eV, is highest (1.41) at the upper end of that range. Within 1.5 eV of the Fermi level it is lowest (0.63) at −0.05 eV.", "The remaining notes are on the crystal's structure and ground state.", "Against the structure on which the magnetic orders were first compared, the lowest one's relaxation strains the crystal by up to 1.5% and shifts atoms by up to 0.12 Å."]}, "run_times": {"this_property": ["Our DFT code, r²SCAN single point with density of states (40 atoms, 120 k-points, 504-point k-mesh for the density of states, spin-polarised): 18 min on 16 vCPUs (Intel Xeon)."]}}